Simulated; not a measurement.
{"series": "on bare Cu(100): HY dissociates at a bond to H", "what_changes": "the molecule HY", "about": "These values are gathered from the members' own records, and the series may have further members that aren't given here. A pair of members is compared in the methods that have both. The methods disagree on it if two put it in opposite orders, each by more than any stated margin, and it's otherwise too close to tell if one is within that margin. Signs are counted likewise. A percentage is null where the mean size is within the margin. Agreement between methods doesn't show that they're right.", "quantities": [{"quantity": "the barrier from the lowest earlier minimum on the surface to the saddle, in eV", "methods_and_checks": ["Plane-wave PAW DFT on slabs in the DFT code, with no zero-point terms. A learned potential proposed the structures, r²SCAN+rVV10 converged them, and any other method is a single point on those. This sort of step missed our check against measurements. Against 10 barriers from the gas to the dissociation of H₂, CH₄ and NH₃ on elemental metals, derived from experiments, r²SCAN+rVV10 was off by 0.34 eV on average (55% of their mean size), and too low in 9. Of 24 differences over 0.3 eV between those cases, r²SCAN+rVV10 had the right sign in 24, and was off by 0.26 eV (35%) on average. Most of the references are for a rigid face, where ours relaxes. That of H₂ on Ru is on the way in from the gas, where ours is a later saddle. No precursor was checked. RPBE has no dispersion term, so can put a state that dispersion binds, as it does a large adsorbed molecule, far too high. The methods' agreement is therefore also counted without it."], "members": [{"member": "H₂", "r²SCAN+rVV10": 0.32, "RPBE": 0.43}, {"member": "H₂O", "r²SCAN+rVV10": 0.82, "rev-vdW-DF2": 0.87, "RPBE": 1.11}, {"member": "NH₃", "r²SCAN+rVV10": 1.4, "rev-vdW-DF2": 1.43, "RPBE": 1.59}, {"member": "N₂H₄", "r²SCAN+rVV10": 1.05, "rev-vdW-DF2": 1.06, "RPBE": 1.17}]}, {"quantity": "the largest rise on the whole way from the reactants to the products, any desorption included, in eV", "methods_and_checks": ["Plane-wave PAW DFT on slabs in the DFT code, with no zero-point terms. A learned potential proposed the structures, r²SCAN+rVV10 converged them, and any other method is a single point on those. This sort of step missed our check against measurements. Against 10 barriers from the gas to the dissociation of H₂, CH₄ and NH₃ on elemental metals, derived from experiments, r²SCAN+rVV10 was off by 0.34 eV on average (55% of their mean size), and too low in 9. Of 24 differences over 0.3 eV between those cases, r²SCAN+rVV10 had the right sign in 24, and was off by 0.26 eV (35%) on average. Most of the references are for a rigid face, where ours relaxes. That of H₂ on Ru is on the way in from the gas, where ours is a later saddle. No precursor was checked. RPBE has no dispersion term, so can put a state that dispersion binds, as it does a large adsorbed molecule, far too high. The methods' agreement is therefore also counted without it."], "members": [{"member": "H₂", "r²SCAN+rVV10": 0.32, "rev-vdW-DF2": 0.44, "RPBE": 0.69}, {"member": "H₂O", "r²SCAN+rVV10": 0.82, "rev-vdW-DF2": 0.87, "RPBE": 1.11}, {"member": "NH₃", "r²SCAN+rVV10": 1.4, "rev-vdW-DF2": 1.43, "RPBE": 1.59}, {"member": "N₂H₄", "r²SCAN+rVV10": 1.05, "rev-vdW-DF2": 1.06, "RPBE": 1.17}], "agreement": {"margin": 0.03, "all methods but RPBE": {"on_each_member's_sign": {"agree": 4, "disagree": 0}, "on_each_pair's_order": {"agree": 6, "disagree": 0}}, "all methods": {"on_each_member's_sign": {"agree": 4, "disagree": 0}, "on_each_pair's_order": {"agree": 6, "disagree": 0}}, "rev-vdW-DF2 against r²SCAN+rVV10": {"on_each_member's_sign": {"agree": 4, "disagree": 0}, "on_each_pair's_order": {"agree": 6, "disagree": 0}, "mean_difference": 0.0525, "mean_absolute_difference_as_percent_of_the_mean_size": 5.8, "mean_absolute_difference_in_changes_between_members_as_percent_of_their_mean_size": 10.1}, "RPBE against r²SCAN+rVV10": {"on_each_member's_sign": {"agree": 4, "disagree": 0}, "on_each_pair's_order": {"agree": 6, "disagree": 0}, "mean_difference": 0.243, "mean_absolute_difference_as_percent_of_the_mean_size": 27.0, "mean_absolute_difference_in_changes_between_members_as_percent_of_their_mean_size": 24.5}}}, {"quantity": "the saddle's energy from the gas, in eV", "methods_and_checks": ["Plane-wave PAW DFT on slabs in the DFT code, with no zero-point terms. A learned potential proposed the structures, r²SCAN+rVV10 converged them, and any other method is a single point on those. This sort of step missed our check against measurements. Against 10 barriers from the gas to the dissociation of H₂, CH₄ and NH₃ on elemental metals, derived from experiments, r²SCAN+rVV10 was off by 0.34 eV on average (55% of their mean size), and too low in 9. Of 24 differences over 0.3 eV between those cases, r²SCAN+rVV10 had the right sign in 24, and was off by 0.26 eV (35%) on average. Most of the references are for a rigid face, where ours relaxes. That of H₂ on Ru is on the way in from the gas, where ours is a later saddle. No precursor was checked. RPBE has no dispersion term, so can put a state that dispersion binds, as it does a large adsorbed molecule, far too high. The methods' agreement is therefore also counted without it."], "members": [{"member": "H₂", "r²SCAN+rVV10": 0.23, "rev-vdW-DF2": 0.44, "RPBE": 0.69}, {"member": "H₂O", "r²SCAN+rVV10": 0.33, "rev-vdW-DF2": 0.53, "RPBE": 1.11}, {"member": "NH₃", "r²SCAN+rVV10": 0.51, "rev-vdW-DF2": 0.68, "RPBE": 1.29}, {"member": "N₂H₄", "r²SCAN+rVV10": -0.17, "rev-vdW-DF2": 0.08, "RPBE": 0.97}], "agreement": {"margin": 0.03, "all methods but RPBE": {"on_each_member's_sign": {"agree": 3, "disagree": 1}, "on_each_pair's_order": {"agree": 6, "disagree": 0}}, "all methods": {"on_each_member's_sign": {"agree": 3, "disagree": 1}, "on_each_pair's_order": {"agree": 5, "disagree": 1}}, "rev-vdW-DF2 against r²SCAN+rVV10": {"on_each_member's_sign": {"agree": 3, "disagree": 1}, "on_each_pair's_order": {"agree": 6, "disagree": 0}, "mean_difference": 0.208, "mean_absolute_difference_as_percent_of_the_mean_size": 66.9, "mean_absolute_difference_in_changes_between_members_as_percent_of_their_mean_size": 11.7}, "RPBE against r²SCAN+rVV10": {"on_each_member's_sign": {"agree": 3, "disagree": 1}, "on_each_pair's_order": {"agree": 5, "disagree": 1}, "mean_difference": 0.79, "mean_absolute_difference_as_percent_of_the_mean_size": 254.8, "mean_absolute_difference_in_changes_between_members_as_percent_of_their_mean_size": 95.3}}}, {"quantity": "the adsorption energy, in eV", "methods_and_checks": ["Plane-wave PAW DFT on slabs in the DFT code, with no zero-point terms. A learned potential proposed the structures, r²SCAN+rVV10 converged them, and any other method is a single point on those. This sort of step missed our check against measurements. Against 10 barriers from the gas to the dissociation of H₂, CH₄ and NH₃ on elemental metals, derived from experiments, r²SCAN+rVV10 was off by 0.34 eV on average (55% of their mean size), and too low in 9. Of 24 differences over 0.3 eV between those cases, r²SCAN+rVV10 had the right sign in 24, and was off by 0.26 eV (35%) on average. Most of the references are for a rigid face, where ours relaxes. That of H₂ on Ru is on the way in from the gas, where ours is a later saddle. No precursor was checked. RPBE has no dispersion term, so can put a state that dispersion binds, as it does a large adsorbed molecule, far too high. The methods' agreement is therefore also counted without it."], "members": [{"member": "H₂", "r²SCAN+rVV10": -0.08, "rev-vdW-DF2": 0.05, "RPBE": 0.26}, {"member": "H₂O", "r²SCAN+rVV10": -0.49, "rev-vdW-DF2": -0.35, "RPBE": 0.0}, {"member": "NH₃", "r²SCAN+rVV10": -0.89, "rev-vdW-DF2": -0.74, "RPBE": -0.3}, {"member": "N₂H₄", "r²SCAN+rVV10": -1.22, "rev-vdW-DF2": -0.98, "RPBE": -0.2}], "agreement": {"margin": 0.03, "all methods but RPBE": {"on_each_member's_sign": {"agree": 3, "disagree": 1}, "on_each_pair's_order": {"agree": 6, "disagree": 0}}, "all methods": {"on_each_member's_sign": {"agree": 2, "disagree": 1, "too_close_to_tell": 1}, "on_each_pair's_order": {"agree": 5, "disagree": 1}}, "rev-vdW-DF2 against r²SCAN+rVV10": {"on_each_member's_sign": {"agree": 3, "disagree": 1}, "on_each_pair's_order": {"agree": 6, "disagree": 0}, "mean_difference": 0.165, "mean_absolute_difference_as_percent_of_the_mean_size": 24.6, "mean_absolute_difference_in_changes_between_members_as_percent_of_their_mean_size": 8.9}, "RPBE against r²SCAN+rVV10": {"on_each_member's_sign": {"agree": 2, "disagree": 1, "too_close_to_tell": 1}, "on_each_pair's_order": {"agree": 5, "disagree": 1}, "mean_difference": 0.61, "mean_absolute_difference_as_percent_of_the_mean_size": 91.0, "mean_absolute_difference_in_changes_between_members_as_percent_of_their_mean_size": 56.0}}}, {"quantity": "the reaction energy, in eV", "methods_and_checks": ["Plane-wave PAW DFT on slabs in the DFT code, with no zero-point terms. A learned potential proposed the structures, r²SCAN+rVV10 converged them, and any other method is a single point on those. This sort of step missed our check against measurements. Against 10 barriers from the gas to the dissociation of H₂, CH₄ and NH₃ on elemental metals, derived from experiments, r²SCAN+rVV10 was off by 0.34 eV on average (55% of their mean size), and too low in 9. Of 24 differences over 0.3 eV between those cases, r²SCAN+rVV10 had the right sign in 24, and was off by 0.26 eV (35%) on average. Most of the references are for a rigid face, where ours relaxes. That of H₂ on Ru is on the way in from the gas, where ours is a later saddle. No precursor was checked. RPBE has no dispersion term, so can put a state that dispersion binds, as it does a large adsorbed molecule, far too high. The methods' agreement is therefore also counted without it."], "members": [{"member": "H₂", "r²SCAN+rVV10": -0.64, "rev-vdW-DF2": -0.31, "RPBE": -0.1}, {"member": "H₂O", "r²SCAN+rVV10": -0.81, "rev-vdW-DF2": -0.36, "RPBE": 0.23}, {"member": "NH₃", "r²SCAN+rVV10": -0.7, "rev-vdW-DF2": -0.37, "RPBE": 0.21}, {"member": "N₂H₄", "r²SCAN+rVV10": -1.26, "rev-vdW-DF2": -0.83, "RPBE": 0.06}], "agreement": {"margin": 0.03, "all methods but RPBE": {"on_each_member's_sign": {"agree": 4, "disagree": 0}, "on_each_pair's_order": {"agree": 5, "disagree": 0, "too_close_to_tell": 1}}, "all methods": {"on_each_member's_sign": {"agree": 1, "disagree": 3}, "on_each_pair's_order": {"agree": 2, "disagree": 3, "too_close_to_tell": 1}}, "rev-vdW-DF2 against r²SCAN+rVV10": {"on_each_member's_sign": {"agree": 4, "disagree": 0}, "on_each_pair's_order": {"agree": 5, "disagree": 0, "too_close_to_tell": 1}, "mean_difference": 0.385, "mean_absolute_difference_as_percent_of_the_mean_size": 45.2, "mean_absolute_difference_in_changes_between_members_as_percent_of_their_mean_size": 23.4}, "RPBE against r²SCAN+rVV10": {"on_each_member's_sign": {"agree": 1, "disagree": 3}, "on_each_pair's_order": {"agree": 2, "disagree": 3, "too_close_to_tell": 1}, "mean_difference": 0.953, "mean_absolute_difference_as_percent_of_the_mean_size": 111.7, "mean_absolute_difference_in_changes_between_members_as_percent_of_their_mean_size": 125.4}}}]}